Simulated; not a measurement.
{"material": "amorphous La₁O₀.₉₁N₀.₃₉ on InGaAs₂", "family": "amorphous insulators on silicon, germanium and other cubic channels", "design": {"channel": "InGaAs2", "host": "La", "guest": null, "share": 0.4, "nitrogen": 0.3}, "what": "one periodic stack of partly crystallised La₁O₀.₉₁N₀.₃₉ and InGaAs₂(001), with two interfaces", "formula": "Ga24In24La55As40N25O57", "method": "A stack is periodic, with two abrupt interfaces on InGaAs₂(001), and has no native oxide, interlayer, hydrogen or fixed charge. Both of the channel's faces end in Ga and In. The insulator has just enough extra anions to take the electrons of the faces' cut bonds. The channel is an unstrained, ordered cell of eight atoms, and not a random alloy. The insulator was melted and quenched between the faces by the learned potential PET-MAD, with every mass set to 25 u, under restraints that keep the channel whole, its back bonds free of anions, the anions apart and the film unpolarised. Then r²SCAN relaxed it for up to about eight steps at one k-point, with the channel's inner planes held, and lined up the two sides by the potentials at their atoms. The insulator's edges are medians over 6 cells of the glass alone, which PET-MAD quenched and r²SCAN relaxed. They are from PBE0 with 1/ε∞ of exact exchange, in one snapshot of PET-MAD's zero-point and 300 K vibrations. The channel's edges are HSE06's at r²SCAN's lattice, with the valence edge raised as spin–orbit coupling raises r²SCAN's. The code is our DFT code, but for the channel's lattice and spin–orbit shift and the glass's ε∞, which are VASP's.", "check_against_measurements": {"summary": "This method failed its check, against internal photoemission from one group on 12 channels and photoemission from seven groups on silicon. Between channels, a change in the insulator's conduction edge over the channel's valence edge was 0.68 eV off (root mean square), where 0.5 was allowed and predicting no change gives 0.70. A change of insulator was 0.69 eV off for electrons, against 0.64, and 0.87 for holes, against 0.92. Without silica, both were about twice as far off as predicting no change. Against internal photoemission, the conduction edges of insulators other than silica lay 0.5 eV too low on silicon, on average, and 0.5 eV too high on germanium. Barriers for holes were 0.7 eV too high on average, and Al₂O₃'s and HfO₂'s on silicon 0.9 to 2.3 eV too high. Nine of the alloy channels weren't compared, SiGe among them. The channel's gap, which the barrier for electrons subtracts, is unchecked, as are the density, the permittivity and the bonds.", "properties": {}}, "caveats": ["The potential feels no long-range field, and it sets where the ions near the interface end up, and so the interface's dipole. Melting eight pairs again in r²SCAN moved their mean barriers by up to 0.7 eV, and the standard errors leave that out.", "A stack has a gap if r²SCAN gives it over 0.3 eV at its one k-point. The others are averaged in, and the mean is unsound if they are the majority.", "By our own rule, a cell is partly crystallised if its cations' strongest Bragg peak is over half a perfect crystal's. Glassy ones have 0.15 to 0.4 of it, and some lie between.", "The hybrid's gaps of these glasses can miss those of real films by about 2 eV either way. Silica's is 9.9 eV against a measured 8.9 (Afanas'ev and Stesmans, 2000)."], "this_stack": {"electron_barrier_ev": 1.431, "hole_barrier_ev": 0.846, "r2scan_gap_at_one_k_point_ev": 1.35}, "mean_of_all_stacks": {"electron_barrier_ev": 1.502, "hole_barrier_ev": 0.777, "percent_with_a_gap": 100.0}, "partly_crystallised": true, "strongest_bragg_peak_of_the_cations": 0.623, "mean_atom_of_the_channel_faces": {"bonds_to_insulator_anions": 2.0, "bonds_to_insulator_cations": 0.062, "bonds_along_the_face": 0.0, "share_with_under_four_bonds": 0.062}, "largest_force_left_ev_angstrom": 0.48, "quench_ps": 13.8, "structure_from_learned_potential": {"lattice_angstrom": [[11.782, 0.0, 0.0], [0.0, 11.782, 0.0], [0.0, 0.0, 35.185]], "sites_fractional": [["Ga", 0.9858, 0.0015, 0.4193], ["In", 0.2857, 0.2776, 0.4251], ["Ga", 0.9789, 0.4938, 0.4251], ["In", 0.2602, 0.7508, 0.4111], ["Ga", 0.4774, 0.9892, 0.4098], ["In", 0.7502, 0.2741, 0.4246], ["Ga", 0.4947, 0.4919, 0.4227], ["In", 0.7234, 0.685, 0.4275], ["As", 0.1125, 0.3704, 0.3852], ["As", 0.3745, 0.1332, 0.3747], ["As", 0.1048, 0.8729, 0.3782], ["As", 0.3894, 0.6154, 0.3748], ["As", 0.6106, 0.3734, 0.3775], ["As", 0.8736, 0.1331, 0.38], ["As", 0.6245, 0.8618, 0.3823], ["As", 0.8827, 0.6224, 0.3795], ["Ga", 0.9993, 0.2494, 0.3369], ["In", 0.2437, 0.997, 0.3347], ["Ga", 0.9966, 0.7481, 0.3348], ["In", 0.2432, 0.4936, 0.3362], ["Ga", 0.5009, 0.2496, 0.3341], ["In", 0.7475, 0.9977, 0.3365], ["Ga", 0.5018, 0.7491, 0.3353], ["In", 0.7479, 0.497, 0.3353], ["As", 0.1151, 0.125, 0.293], ["As", 0.385, 0.375, 0.293], ["As", 0.1151, 0.625, 0.293], ["As", 0.385, 0.875, 0.293], ["As", 0.6151, 0.125, 0.293], ["As", 0.885, 0.375, 0.293], ["As", 0.6151, 0.625, 0.293], ["As", 0.885, 0.875, 0.293], ["Ga", 0.0, 0.0, 0.2511], ["In", 0.25, 0.25, 0.2511], ["Ga", 0.0, 0.5, 0.2511], ["In", 0.25, 0.75, 0.2511], ["Ga", 0.5, 0.0, 0.2511], ["In", 0.75, 0.25, 0.2511], ["Ga", 0.5, 0.5, 0.2511], ["In", 0.75, 0.75, 0.2511], ["As", 0.1151, 0.375, 0.2093], ["As", 0.385, 0.125, 0.2093], ["As", 0.1151, 0.875, 0.2093], ["As", 0.385, 0.625, 0.2093], ["As", 0.6151, 0.375, 0.2093], ["As", 0.885, 0.125, 0.2093], ["As", 0.6151, 0.875, 0.2093], ["As", 0.885, 0.625, 0.2093], ["Ga", 0.0, 0.25, 0.1674], ["In", 0.25, 0.0, 0.1674], ["Ga", 0.0, 0.75, 0.1674], ["In", 0.25, 0.5, 0.1674], ["Ga", 0.5, 0.25, 0.1674], ["In", 0.75, 0.0, 0.1674], ["Ga", 0.5, 0.75, 0.1674], ["In", 0.75, 0.5, 0.1674], ["As", 0.1151, 0.125, 0.1256], ["As", 0.385, 0.375, 0.1256], ["As", 0.1151, 0.625, 0.1256], ["As", 0.385, 0.875, 0.1256], ["As", 0.6151, 0.125, 0.1256], ["As", 0.885, 0.375, 0.1256], ["As", 0.6151, 0.625, 0.1256], ["As", 0.885, 0.875, 0.1256], ["Ga", 0.9896, 0.0088, 0.084], ["In", 0.2432, 0.2554, 0.0833], ["Ga", 0.9981, 0.5013, 0.0832], ["In", 0.2605, 0.7404, 0.0834], ["Ga", 0.5072, 0.9919, 0.0849], ["In", 0.7549, 0.2465, 0.0813], ["Ga", 0.5049, 0.4964, 0.0825], ["In", 0.7509, 0.7517, 0.0827], ["As", 0.1113, 0.3838, 0.0356], ["As", 0.3911, 0.1253, 0.0473], ["As", 0.1179, 0.8771, 0.0474], ["As", 0.3998, 0.6233, 0.0373], ["As", 0.6242, 0.3813, 0.039], ["As", 0.8953, 0.1321, 0.0364], ["As", 0.6146, 0.8685, 0.0385], ["As", 0.8902, 0.6292, 0.0402], ["Ga", 0.9834, 0.3306, 0.9804], ["In", 0.2626, 0.9931, 0.0094], ["Ga", 0.0302, 0.7438, 0.004], ["In", 0.2387, 0.528, 0.9978], ["Ga", 0.5172, 0.2287, 0.0037], ["In", 0.7308, 0.0205, 0.0015], ["Ga", 0.5256, 0.7335, 0.989], ["In", 0.7537, 0.5173, 0.9938], ["La", 0.5033, 0.2645, 0.5997], ["La", 0.3319, 0.1334, 0.8446], ["La", 0.004, 0.8354, 0.7378], ["O", 0.6118, 0.8549, 0.6028], ["La", 0.9982, 0.7576, 0.4793], ["N", 0.1181, 0.3588, 0.5146], ["O", 0.5246, 0.0579, 0.4542], ["O", 0.3801, 0.8969, 0.5127], ["O", 0.6068, 0.4271, 0.6313], ["O", 0.4815, 0.4595, 0.7463], ["N", 0.9879, 0.0184, 0.882], ["O", 0.1548, 0.7973, 0.6088], ["La", 0.5352, 0.9362, 0.8218], ["La", 0.0894, 0.9026, 0.8343], ["La", 0.0073, 0.5159, 0.5406], ["La", 0.7335, 0.9871, 0.6312], ["La", 0.7764, 0.7356, 0.8089], ["O", 0.2493, 0.7067, 0.4681], ["O", 0.1424, 0.0839, 0.5841], ["O", 0.8716, 0.3981, 0.449], ["La", 0.2727, 0.2644, 0.6707], ["N", 0.2231, 0.0248, 0.9535], ["La", 0.7557, 0.7662, 0.5519], ["N", 0.4516, 0.8114, 0.9495], ["La", 0.0591, 0.5756, 0.811], ["O", 0.3941, 0.9129, 0.8746], ["La", 0.2515, 0.7774, 0.5463], ["O", 0.7446, 0.6095, 0.7565], ["La", 0.4662, 0.5424, 0.8038], ["O", 0.6731, 0.2501, 0.7479], ["O", 0.884, 0.9105, 0.6013], ["N", 0.9613, 0.1399, 0.7439], ["La", 0.5157, 0.7232, 0.8867], ["O", 0.2647, 0.2195, 0.7396], ["La", 0.0054, 0.9789, 0.5517], ["La", 0.462, 0.2624, 0.7562], ["O", 0.8233, 0.2533, 0.8768], ["O", 0.3716, 0.8906, 0.5932], ["N", 0.9544, 0.7211, 0.5454], ["O", 0.8943, 0.9173, 0.4512], ["O", 0.1432, 0.7563, 0.8805], ["O", 0.2862, 0.1899, 0.4792], ["O", 0.1434, 0.1365, 0.824], ["La", 0.0998, 0.2491, 0.7721], ["O", 0.7882, 0.6645, 0.6319], ["O", 0.6547, 0.4399, 0.8223], ["N", 0.4669, 0.2758, 0.6837], ["O", 0.1995, 0.5763, 0.5498], ["O", 0.3533, 0.9103, 0.6809], ["La", 0.2496, 0.5171, 0.4867], ["O", 0.2349, 0.2449, 0.8915], ["N", 0.3074, 0.3378, 0.6042], ["O", 0.5584, 0.6688, 0.6871], ["O", 0.2097, 0.4516, 0.678], ["La", 0.7195, 0.4905, 0.4969], ["La", 0.4689, 0.4976, 0.6806], ["O", 0.8697, 0.6386, 0.9039], ["N", 0.6541, 0.1301, 0.5948], ["O", 0.6413, 0.3764, 0.9167], ["O", 0.4167, 0.6426, 0.5234], ["O", 0.8637, 0.5447, 0.8231], ["N", 0.7842, 0.997, 0.9415], ["O", 0.4231, 0.0594, 0.7835], ["O", 0.0842, 0.0897, 0.4464], ["N", 0.3961, 0.3986, 0.4517], ["La", 0.2307, 0.2303, 0.5508], ["O", 0.5425, 0.7258, 0.8191], ["N", 0.5788, 0.091, 0.8692], ["O", 0.9249, 0.1362, 0.5235], ["O", 0.4579, 0.5263, 0.8828], ["La", 0.0183, 0.4973, 0.6951], ["La", 0.4837, 0.7667, 0.4778], ["La", 0.5871, 0.2918, 0.8584], ["La", 0.7906, 0.4858, 0.6127], ["O", 0.7286, 0.948, 0.807], ["O", 0.8587, 0.3769, 0.6758], ["La", 0.9957, 0.0076, 0.9498], ["La", 0.7154, 0.0034, 0.4655], ["La", 0.2364, 0.2374, 0.9553], ["N", 0.6109, 0.135, 0.9756], ["N", 0.6412, 0.8819, 0.5097], ["N", 0.5924, 0.5846, 0.4517], ["N", 0.4051, 0.3088, 0.8276], ["La", 0.2872, 0.01, 0.7335], ["O", 0.2664, 0.4701, 0.9415], ["O", 0.6774, 0.5863, 0.5563], ["O", 0.3752, 0.8816, 0.4289], ["N", 0.7893, 0.1089, 0.6824], ["O", 0.4215, 0.3002, 0.9692], ["N", 0.1268, 0.8937, 0.51], ["O", 0.0496, 0.5589, 0.4666], ["La", 0.8168, 0.4669, 0.8816], ["O", 0.5692, 0.3639, 0.5397], ["O", 0.4001, 0.6071, 0.6238], ["La", 0.0081, 0.248, 0.4767], ["La", 0.6775, 0.272, 0.6807], ["N", 0.0264, 0.2177, 0.9461], ["La", 0.968, 0.1771, 0.6807], ["O", 0.4254, 0.1615, 0.5473], ["La", 0.763, 0.2366, 0.9432], ["O", 0.1464, 0.6677, 0.9779], ["O", 0.8088, 0.867, 0.7292], ["La", 0.7822, 0.4328, 0.7741], ["N", 0.9734, 0.6834, 0.695], ["La", 0.7834, 0.0137, 0.87], ["La", 0.7769, 0.7762, 0.9392], ["O", 0.0593, 0.4679, 0.8707], ["La", 0.2199, 0.5184, 0.6133], ["O", 0.8392, 0.4062, 0.5508], ["La", 0.4666, 0.7887, 0.643], ["O", 0.0099, 0.5267, 0.6141], ["La", 0.0295, 0.2164, 0.8765], ["N", 0.6307, 0.6292, 0.9644], ["N", 0.6764, 0.8336, 0.8847], ["O", 0.1643, 0.9134, 0.769], ["La", 0.2776, 0.4364, 0.8705], ["O", 0.0084, 0.4361, 0.7625], ["La", 0.0567, 0.6229, 0.9181], ["La", 0.7633, 0.2244, 0.5453], ["N", 0.9741, 0.771, 0.8013], ["La", 0.2508, 0.9928, 0.4708], ["La", 0.492, 0.4707, 0.9465], ["La", 0.5115, 0.9745, 0.5553], ["La", 0.7797, 0.0624, 0.7495], ["La", 0.2256, 0.965, 0.63], ["N", 0.8642, 0.4138, 0.9601], ["O", 0.2622, 0.545, 0.8166], ["La", 0.5484, 0.9985, 0.9275], ["La", 0.9762, 0.7319, 0.6204], ["N", 0.7068, 0.2176, 0.48], ["O", 0.8032, 0.6674, 0.4823], ["La", 0.4915, 0.2383, 0.4879], ["La", 0.4961, 0.535, 0.5677], ["La", 0.7531, 0.701, 0.6986], ["O", 0.9729, 0.8019, 0.9589], ["O", 0.1588, 0.0885, 0.6791], ["La", 0.2722, 0.8525, 0.9232]]}, "structure_after_r2scan": {"lattice_angstrom": [[11.782, 0.0, 0.0], [0.0, 11.782, 0.0], [0.0, 0.0, 35.185]], "sites_fractional": [["Ga", 0.9858, 0.0062, 0.417], ["In", 0.2805, 0.2715, 0.425], ["Ga", 0.9806, 0.4956, 0.4207], ["In", 0.2699, 0.7528, 0.413], ["Ga", 0.4869, 0.9936, 0.4097], ["In", 0.7462, 0.2835, 0.4229], ["Ga", 0.4864, 0.4944, 0.4215], ["In", 0.715, 0.683, 0.4245], ["As", 0.1131, 0.368, 0.3833], ["As", 0.3765, 0.1329, 0.3744], ["As", 0.1083, 0.8711, 0.3792], ["As", 0.3871, 0.6171, 0.3728], ["As", 0.6052, 0.3766, 0.376], ["As", 0.8707, 0.1375, 0.3786], ["As", 0.6229, 0.8599, 0.3802], ["As", 0.8798, 0.6252, 0.3776], ["Ga", 0.9987, 0.2492, 0.3365], ["In", 0.2447, 0.9968, 0.3354], ["Ga", 0.997, 0.7486, 0.335], ["In", 0.2418, 0.4926, 0.3359], ["Ga", 0.5, 0.249, 0.3336], ["In", 0.7475, 0.997, 0.3368], ["Ga", 0.5015, 0.7499, 0.3346], ["In", 0.7474, 0.4965, 0.3349], ["As", 0.1151, 0.125, 0.293], ["As", 0.385, 0.375, 0.293], ["As", 0.1151, 0.625, 0.293], ["As", 0.385, 0.875, 0.293], ["As", 0.6151, 0.125, 0.293], ["As", 0.885, 0.375, 0.293], ["As", 0.6151, 0.625, 0.293], ["As", 0.885, 0.875, 0.293], ["Ga", 0.0, 0.0, 0.2511], ["In", 0.25, 0.25, 0.2511], ["Ga", 0.0, 0.5, 0.2511], ["In", 0.25, 0.75, 0.2511], ["Ga", 0.5, 0.0, 0.2511], ["In", 0.75, 0.25, 0.2511], ["Ga", 0.5, 0.5, 0.2511], ["In", 0.75, 0.75, 0.2511], ["As", 0.1151, 0.375, 0.2093], ["As", 0.385, 0.125, 0.2093], ["As", 0.1151, 0.875, 0.2093], ["As", 0.385, 0.625, 0.2093], ["As", 0.6151, 0.375, 0.2093], ["As", 0.885, 0.125, 0.2093], ["As", 0.6151, 0.875, 0.2093], ["As", 0.885, 0.625, 0.2093], ["Ga", 0.0, 0.25, 0.1674], ["In", 0.25, 0.0, 0.1674], ["Ga", 0.0, 0.75, 0.1674], ["In", 0.25, 0.5, 0.1674], ["Ga", 0.5, 0.25, 0.1674], ["In", 0.75, 0.0, 0.1674], ["Ga", 0.5, 0.75, 0.1674], ["In", 0.75, 0.5, 0.1674], ["As", 0.1151, 0.125, 0.1256], ["As", 0.385, 0.375, 0.1256], ["As", 0.1151, 0.625, 0.1256], ["As", 0.385, 0.875, 0.1256], ["As", 0.6151, 0.125, 0.1256], ["As", 0.885, 0.375, 0.1256], ["As", 0.6151, 0.625, 0.1256], ["As", 0.885, 0.875, 0.1256], ["Ga", 0.9939, 0.0076, 0.083], ["In", 0.2464, 0.25, 0.0821], ["Ga", 0.9977, 0.5021, 0.0829], ["In", 0.2539, 0.7467, 0.0834], ["Ga", 0.5048, 0.9944, 0.0845], ["In", 0.7533, 0.2484, 0.0816], ["Ga", 0.5034, 0.4967, 0.0829], ["In", 0.7514, 0.7513, 0.0833], ["As", 0.1133, 0.3848, 0.0365], ["As", 0.3853, 0.1141, 0.0434], ["As", 0.1281, 0.888, 0.0435], ["As", 0.3947, 0.6238, 0.0404], ["As", 0.6222, 0.383, 0.0391], ["As", 0.8941, 0.1354, 0.0379], ["As", 0.6165, 0.8715, 0.0401], ["As", 0.8882, 0.6303, 0.0406], ["Ga", 0.9858, 0.3335, 0.9824], ["In", 0.3027, 0.9527, 0.999], ["Ga", 0.0273, 0.7495, 0.0058], ["In", 0.2356, 0.5341, 0.9983], ["Ga", 0.512, 0.2316, 0.0044], ["In", 0.7266, 0.0285, 0.002], ["Ga", 0.5141, 0.7379, 0.9946], ["In", 0.7485, 0.5239, 0.9924], ["La", 0.4994, 0.2741, 0.6004], ["La", 0.3214, 0.1457, 0.8433], ["La", 0.9999, 0.8455, 0.7371], ["O", 0.5988, 0.8672, 0.6085], ["La", 0.9791, 0.757, 0.4766], ["N", 0.1086, 0.3552, 0.5098], ["O", 0.5464, 0.0702, 0.4505], ["O", 0.3736, 0.909, 0.5114], ["O", 0.6011, 0.4395, 0.6309], ["O", 0.4719, 0.4593, 0.7474], ["N", 0.9808, 0.0185, 0.882], ["O", 0.1215, 0.8469, 0.597], ["La", 0.5254, 0.9383, 0.8255], ["La", 0.0795, 0.8948, 0.8361], ["La", 0.0076, 0.5184, 0.5408], ["La", 0.7337, 0.994, 0.6318], ["La", 0.7693, 0.742, 0.7981], ["O", 0.2856, 0.6976, 0.4689], ["O", 0.1346, 0.0955, 0.5776], ["O", 0.873, 0.4049, 0.4453], ["La", 0.2707, 0.2619, 0.6723], ["N", 0.223, 0.0132, 0.948], ["La", 0.7479, 0.7675, 0.5554], ["N", 0.4164, 0.8254, 0.9631], ["La", 0.0475, 0.5858, 0.8159], ["O", 0.3849, 0.8675, 0.8752], ["La", 0.2489, 0.7789, 0.5438], ["O", 0.752, 0.5951, 0.746], ["La", 0.4548, 0.5335, 0.806], ["O", 0.67, 0.247, 0.7464], ["O", 0.8675, 0.9038, 0.5972], ["N", 0.95, 0.1744, 0.7469], ["La", 0.5159, 0.7169, 0.8868], ["O", 0.2683, 0.2192, 0.7395], ["La", 0.003, 0.9684, 0.5505], ["La", 0.4648, 0.2611, 0.7567], ["O", 0.81, 0.245, 0.88], ["O", 0.3568, 0.8871, 0.5937], ["N", 0.9446, 0.7134, 0.5433], ["O", 0.8895, 0.9187, 0.446], ["O", 0.1148, 0.732, 0.8796], ["O", 0.2943, 0.1842, 0.4785], ["O", 0.1305, 0.1792, 0.8251], ["La", 0.1038, 0.2761, 0.7715], ["O", 0.7871, 0.6671, 0.6285], ["O", 0.6518, 0.423, 0.8219], ["N", 0.4671, 0.2802, 0.6826], ["O", 0.2106, 0.571, 0.5488], ["O", 0.3367, 0.9192, 0.6797], ["La", 0.239, 0.5089, 0.4827], ["O", 0.233, 0.25, 0.895], ["N", 0.2995, 0.3329, 0.6044], ["O", 0.5549, 0.6799, 0.6871], ["O", 0.1776, 0.4339, 0.678], ["La", 0.7133, 0.49, 0.4971], ["La", 0.4755, 0.5015, 0.6821], ["O", 0.842, 0.6391, 0.9066], ["N", 0.6728, 0.1669, 0.6069], ["O", 0.6412, 0.3871, 0.9216], ["O", 0.4419, 0.6832, 0.5333], ["O", 0.8472, 0.5556, 0.8214], ["N", 0.7878, 0.0074, 0.9436], ["O", 0.4175, 0.058, 0.7836], ["O", 0.0778, 0.1011, 0.4448], ["N", 0.389, 0.3979, 0.45], ["La", 0.2326, 0.2331, 0.5472], ["O", 0.5549, 0.7154, 0.8225], ["N", 0.5316, 0.0986, 0.8701], ["O", 0.8865, 0.107, 0.5176], ["O", 0.4566, 0.5116, 0.8823], ["La", 0.0011, 0.5087, 0.6973], ["La", 0.4907, 0.7743, 0.4791], ["La", 0.5679, 0.3004, 0.864], ["La", 0.7878, 0.4842, 0.611], ["O", 0.7179, 0.9548, 0.8117], ["O", 0.8497, 0.3837, 0.6738], ["La", 0.9951, 0.0063, 0.9504], ["La", 0.7324, 0.0171, 0.4716], ["La", 0.2354, 0.215, 0.958], ["N", 0.6064, 0.141, 0.9755], ["N", 0.645, 0.8999, 0.5142], ["N", 0.584, 0.5859, 0.4505], ["N", 0.3973, 0.3161, 0.8267], ["La", 0.2796, 0.0127, 0.735], ["O", 0.2707, 0.4982, 0.9408], ["O", 0.6782, 0.5819, 0.5572], ["O", 0.3821, 0.8876, 0.4289], ["N", 0.7947, 0.097, 0.6868], ["O", 0.4119, 0.3073, 0.9718], ["N", 0.1187, 0.8874, 0.5043], ["O", 0.0556, 0.5705, 0.4598], ["La", 0.8037, 0.4697, 0.8782], ["O", 0.5593, 0.3739, 0.5391], ["O", 0.385, 0.6048, 0.629], ["La", 0.9835, 0.2474, 0.4768], ["La", 0.6755, 0.2658, 0.6775], ["N", 0.0267, 0.2169, 0.9494], ["La", 0.9637, 0.1881, 0.6837], ["O", 0.4357, 0.1635, 0.5482], ["La", 0.762, 0.2457, 0.9467], ["O", 0.1381, 0.6699, 0.9786], ["O", 0.7999, 0.8528, 0.739], ["La", 0.7817, 0.4259, 0.7725], ["N", 0.9759, 0.7013, 0.6907], ["La", 0.7785, 0.0246, 0.8737], ["La", 0.7645, 0.7868, 0.9426], ["O", 0.0301, 0.4623, 0.8735], ["La", 0.2137, 0.5071, 0.6146], ["O", 0.8425, 0.4003, 0.5487], ["La", 0.4502, 0.7942, 0.6454], ["O", 0.0063, 0.5311, 0.6104], ["La", 0.0224, 0.2249, 0.8792], ["N", 0.6176, 0.6409, 0.9665], ["N", 0.6445, 0.8592, 0.8941], ["O", 0.1554, 0.924, 0.7725], ["La", 0.2653, 0.4407, 0.8743], ["O", 0.0014, 0.4549, 0.7638], ["La", 0.028, 0.6114, 0.9236], ["La", 0.7577, 0.226, 0.5468], ["N", 0.9708, 0.7741, 0.7994], ["La", 0.2436, 0.9921, 0.4679], ["La", 0.4835, 0.476, 0.9492], ["La", 0.4989, 0.9715, 0.5569], ["La", 0.7783, 0.0736, 0.7534], ["La", 0.2158, 0.9838, 0.6273], ["N", 0.8721, 0.4248, 0.9614], ["O", 0.2524, 0.5444, 0.8197], ["La", 0.5279, 0.0008, 0.9283], ["La", 0.9751, 0.7341, 0.6192], ["N", 0.7083, 0.2512, 0.4805], ["O", 0.7895, 0.6744, 0.4791], ["La", 0.4942, 0.2424, 0.4869], ["La", 0.4928, 0.5448, 0.5705], ["La", 0.748, 0.7105, 0.6944], ["O", 0.9626, 0.8006, 0.9604], ["O", 0.1454, 0.0892, 0.6802], ["La", 0.2527, 0.8291, 0.9217]]}, "definitions": "The barrier for holes is the channel's valence edge less the insulator's, and that for electrons is the insulator's conduction edge less the channel's. By our own rule, the glass's valence edge passes over one filled level for every 20 anions, which in oxides usually puts it 0.2 to 0.7 eV under the highest, and with nitrogen can put it further. Its conduction edge passes over up to as many empty levels that are spread over fewer than ten atoms.", "run_times": ["r²SCAN and HSE06 on the channel's crystal in our DFT code (8 atoms): 279 s on 16 vCPUs (AMD EPYC).", "melt, quench and vibrations of the glass with PET-MAD, 6 runs (92 atoms): 809 to 1,671 s each on 4 vCPUs (AMD EPYC, Intel Xeon).", "r²SCAN relaxation of the glass in our DFT code, 6 runs (92 atoms): 412 to 1,314 s each on 16 vCPUs (AMD EPYC).", "levels of the glass in our DFT code, once with HSE06 and twice with dielectric-dependent PBE0, 6 runs (92 atoms): 327 to 481 s each on 16 vCPUs (AMD EPYC).", "melt and quench of the insulator on the channel with PET-MAD, 10 runs (225 atoms): 472 to 1,448 s each on 16 vCPUs (AMD EPYC, Intel Xeon).", "r²SCAN relaxation of the stack in our DFT code, 10 runs (225 atoms): 410 to 876 s each on 16 vCPUs (AMD EPYC, Intel Xeon)."]}